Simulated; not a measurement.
{"formula": "Rb2NbCl6", "space_group": "I4/mmm", "property": "Bader charges", "method": {"name": "r²SCAN+rVV10, with Bader's analysis of the density", "program": "our DFT code", "known_error": "In our tests on over 100 crystals, our DFT code's and VASP's mean charges of an element differed by 0.01 e in the median, and by about 0.3 e at most, in perchlorates, where our DFT code's match a calculation with all the electrons."}, "notes": ["Sites are numbered by element in the order of the structure's list, and are given only where an element's atoms differ by 0.05 e or more.", "A Bader charge is not an oxidation state: in a salt it's usually smaller, and in an alloy it also counts how the atoms share the space.", "Our own script averages the atoms' charges, and gives any maximum of the density on a bond between two like atoms of a non-metal or metalloid to those atoms.", "The remaining notes are on the crystal's structure and ground state.", "Without a U, the gap in r²SCAN+rVV10 of a compound with moments on an open d shell can be several times too narrow.", "r²SCAN+rVV10 can choose the wrong magnetic order, or give one to a crystal that really has none."], "structure": {"cell": {"a": 7.217, "c": 9.487}, "sites": [["Rb", "4d", 0, 0.5, 0.25], ["Nb", "2a", 0, 0, 0], ["Cl", "4e", 0, 0, 0.2507], ["Cl", "8h", 0.2393, 0.2393, 0]], "relaxed_in": "r²SCAN+rVV10", "starting_structure": "a calculated one from the Materials Project"}, "values": {"mean_charges_e": {"Rb": 0.88, "Nb": 2.2, "Cl": -0.66}, "charges_of_unlike_sites_e": {"Cl1": -0.62, "Cl2": -0.68}, "mean_basin_volumes_Å3": {"Rb": 27.1, "Nb": 11.9, "Cl": 30.1}}, "ground_state": {"method": "r²SCAN+rVV10", "program": "our DFT code", "energy_above_hull_meV_per_atom": 0, "magnetic_order": "antiferromagnetic"}, "run_times": {"this_property": ["Our DFT code, r²SCAN+rVV10 single point with Bader charges (18 atoms, 72 k-points, spin-polarised): 22 s on 16 vCPUs (AMD EPYC)."]}}